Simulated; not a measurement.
{"formula": "CrOF", "space_group": "P2_1/c", "property": "effective masses", "method": {"name": "r²SCAN+U without spin–orbit coupling or phonons, as the bare bands' conductivity masses, averaged over each edge's carriers at 300 K", "program": "The DFT code and BoltzTraP2 26.3.1"}, "notes": ["A carrier's mass is the harmonic mean over directions.", "The distance to the next band is the least at one k-point, among the states within 0.1 eV of the edge.", "The moments are held in their order, which a real crystal may have lost at 300 K. Another order, even of nearly the same energy, can halve or double a heavy mass.", "Values are capped at 50 mₑ. A heavier mass is only rough, and the interpolation's noise can make it far too light.", "These masses can depend strongly on the U, and with the same U two codes differed by a quarter in one of our tests. Real carriers in such a crystal may hop as small polarons, which are left out.", "Coordinates of k are in the reciprocal axes of the conventional cell.", "The remaining notes are on the crystal's structure and ground state.", "In our tests on oxides, the gap in r²SCAN with a U missed measured ones by 0.5 eV on average, and was about as often too wide as too narrow.", "r²SCAN+U can choose the wrong magnetic order, or give one to a crystal that really has none."], "caution": "Some of these results are doubtful; see the notes after them.", "values": {"electron_mass_mₑ": 4.3, "electron_masses_by_direction_mₑ": {"at 6° from c": 3.7, "along b": 4.1, "at 6° from the normal to the bc plane": 5.5}, "electron_density_of_states_mass_mₑ": 7.6, "effective_density_of_conduction_states_at_300_K_per_cm3": 5.3e+20, "conduction_bottom_at": "near k = (0.32, 0, −0.14)", "distance_to_the_next_conduction_band_of_its_spin_eV": 0.0, "hole_mass_mₑ": 9.0, "hole_masses_by_direction_mₑ": {"along b": 5.6, "along c": 7.5, "normal to the bc plane": "over 50"}, "hole_density_of_states_mass_mₑ": 13, "effective_density_of_valence_states_at_300_K_per_cm3": 1.1e+21, "valence_top_at": "near k = (0.33, 0, −0.42)", "distance_to_the_next_valence_band_of_its_spin_eV": 0.4}, "structure": {"cell": {"a": 5.02, "b": 4.498, "c": 5.529, "beta": 91.33}, "sites": [["Cr", "4e", 0.2259, 0.0157, 0.3535], ["O", "4e", 0.0826, 0.2238, 0.6172], ["F", "4e", 0.4199, 0.7439, 0.1125]], "relaxed_in": "r²SCAN+U (U = 1 eV on Cr)", "starting_structure": "a calculated one from the Materials Project"}, "ground_state": {"method": "r²SCAN+U", "program": "dft", "energy_above_hull_meV_per_atom": 69, "magnetic_order": "antiferromagnetic"}, "notes_on_the_results": {"notes": ["Holes, whose edge lies at a point near k = (0.33, 0, −0.42): 5.56 mₑ along b, 7.48 along c and 55 normal to the bc plane, with a harmonic mean of 9.04. Their density-of-states mass, with all bands and valleys, is 12.5 mₑ. At the edge's own wavevector, the next band of its spin lies 0.54 eV lower. Among the states within 0.1 eV of the edge, that vertical distance falls to about 0.40 eV.", "The remaining notes are on the crystal's structure and ground state.", "Another structure of this formula, one from the Materials Project in space group Pmmn, lies 34 meV per atom below the crystal."], "on_the_method": {"known_error": "We have no test on magnets or on bands as narrow as its electrons' and holes', whose masses depend strongly on the functional and the U, and whose real carriers often hop as small polarons."}}, "run_times": {"this_property": ["r²SCAN+U single point with band energies, 6 runs (12 atoms, 320 k-points, spin-polarised): from 18 s (bands at 2 k-points) to 38 s (bands at 320 k-points) on 16 vCPUs (AMD EPYC), summing to 2.5 min.", "BoltzTraP2, band interpolation and Boltzmann transport (12 atoms, 12 bands, 611 irreducible k-points): 18 s on 4 vCPUs (AMD EPYC).", "Together these used 40 vCPU-minutes."]}}